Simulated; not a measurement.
{"formula": "Pd4Zn2InSn", "space_group": "P4/mmm", "property": "Bader charges", "method": {"name": "r²SCAN, with Bader's analysis of the density", "program": "our DFT code", "known_error": "In our tests on over 100 crystals, our DFT code's and VASP's mean charges of an element differed by 0.01 e in the median, and by about 0.3 e at most, in perchlorates, where our DFT code's match a calculation with all the electrons."}, "notes": ["A Bader charge is not an oxidation state: in a salt it's usually smaller, and in an alloy it also counts how the atoms share the space.", "Our own script averages the atoms' charges, and gives any maximum of the density on a bond between two like atoms of a non-metal or metalloid to those atoms.", "Electrons between the atoms, as in an electride, count as an atom's unless the density has a maximum there.", "The values leave out spin–orbit coupling."], "structure": {"cell": {"a": 4.491, "c": 6.283}, "sites": [["Pd", "4i", 0, 0.5, 0.2469], ["Zn", "1a", 0, 0, 0], ["Zn", "1d", 0.5, 0.5, 0.5], ["In", "1b", 0, 0, 0.5], ["Sn", "1c", 0.5, 0.5, 0]], "relaxed_in": "r²SCAN", "starting_structure": "a calculated one from the Open Quantum Materials Database"}, "values": {"mean_charges_e": {"Pd": -0.57, "Zn": 0.47, "In": 0.67, "Sn": 0.66}, "mean_basin_volumes_Å3": {"Pd": 17.7, "Zn": 12.2, "In": 15.4, "Sn": 16.2}}, "ground_state": {"method": "r²SCAN", "program": "our DFT code", "energy_above_hull_meV_per_atom": 47, "magnetic_order": "none"}, "run_times": {"this_property": ["Our DFT code, r²SCAN single point with Bader charges (8 atoms, 720 k-points): 23 s on 4 vCPUs (AMD EPYC)."]}}